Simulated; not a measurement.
{"formula": "TaSb3O8", "space_group": "Pc", "property": "dielectric response", "method": {"name": "r²SCAN perturbation theory, at 0 K", "program": "dft"}, "notes": ["The indices and the reflectance, at normal incidence, hold well below the gap and above the vibrations, and the polarisability is by Clausius and Mossotti's relation. A single permittivity is a mean over directions, and the single index and the reflectance follow from the mean electronic permittivity. The principal indices are listed lowest first, and the birefringence is their spread.", "Tensors have x along a and y in the plane of a and b, and a Born tensor is that of the atom at its site's listed position, with a row for each direction of the field. An element's sites are numbered in the structure's order.", "The listed frequencies are harmonic, at Γ and transverse, with each degenerate set given once. Stability away from Γ wasn't calculated.", "The static permittivity is for a cell that keeps its shape, so it leaves out any part from a piezoelectric strain.", "The values leave out spin–orbit coupling.", "The remaining notes are on the crystal's structure and ground state.", "The gap in r²SCAN is typically 20 to 30% too narrow, by our tests."], "caution": "Some of these results are doubtful; see the notes after them.", "structure": {"cell": {"a": 4.896, "b": 5.506, "c": 12.825, "beta": 112.31}, "sites": [["Ta", "2a", 0, 0.1194, 0], ["Sb", "2a", 0.2938, 0.2239, 0.7512], ["Sb", "2a", 0.5074, 0.381, 0.5032], ["Sb", "2a", 0.7044, 0.2715, 0.2521], ["O", "2a", 0.1712, 0.3921, 0.9554], ["O", "2a", 0.2373, 0.1096, 0.4521], ["O", "2a", 0.3241, 0.0977, 0.1602], ["O", "2a", 0.4965, 0.4011, 0.6617], ["O", "2a", 0.5094, 0.4302, 0.3482], ["O", "2a", 0.6852, 0.0706, 0.8498], ["O", "2a", 0.7634, 0.3321, 0.0568], ["O", "2a", 0.8492, 0.1673, 0.5596]], "relaxed_in": "r²SCAN", "starting_structure": "a calculated one from the Materials Project"}, "values": {"static_permittivity": 35.7, "electronic_permittivity": 5.02, "ionic_permittivity": 30.7, "refractive_index": 2.24, "principal_refractive_indices": [2.163, 2.269, 2.29], "birefringence": 0.127, "reflectance_below_the_gap": 0.147, "electronic_polarisability_Å3_per_formula_unit": 21.9, "static_permittivity_tensor": [[17.9, 0, -1.4], [0, 24.6, 0], [-1.4, 0, 64.7]], "electronic_permittivity_tensor": [[4.68, 0, 0.02], [0, 5.25, 0], [0.02, 0, 5.15]], "born_charges_e": [{"site": "Ta", "mean": 7.29, "tensor": [[7.13, 0.14, -0.31], [-0.46, 7.29, 0.12], [0.17, -0.04, 7.45]]}, {"site": "Sb1", "mean": 4.16, "tensor": [[3.5, 0.12, 0.4], [0.23, 4.44, 0.27], [0.55, 0.52, 4.53]]}, {"site": "Sb2", "mean": 5.87, "tensor": [[5.88, 0.18, 0.18], [-0.4, 6.1, -0.1], [-0.49, -0.13, 5.62]]}, {"site": "Sb3", "mean": 4.13, "tensor": [[3.43, 0, -0.26], [0.02, 4.49, -0.13], [-0.28, -0.57, 4.46]]}, {"site": "O1", "mean": -2.72, "tensor": [[-2.81, -1.49, 0.37], [-1.49, -3.45, 0.48], [0.37, 0.33, -1.9]]}, {"site": "O2", "mean": -2.67, "tensor": [[-3.0, -1.42, 0.13], [-1.47, -3.03, 0.11], [0.14, 0.19, -1.97]]}, {"site": "O3", "mean": -2.69, "tensor": [[-2.05, -0.49, -1.1], [-1.2, -2.48, 0.08], [-1.19, 0.34, -3.55]]}, {"site": "O4", "mean": -2.46, "tensor": [[-1.98, -0.52, 0.64], [-1.19, -2.65, -0.1], [0.82, -0.28, -2.74]]}, {"site": "O5", "mean": -2.52, "tensor": [[-2.08, 0.47, 0.72], [1.05, -2.55, 0.14], [0.97, 0.33, -2.94]]}, {"site": "O6", "mean": -2.88, "tensor": [[-2.28, 0.37, -1.36], [0.88, -2.31, -0.36], [-1.6, -0.51, -4.05]]}, {"site": "O7", "mean": -2.78, "tensor": [[-3.08, 1.35, 0.95], [1.41, -2.79, -0.46], [0.8, -0.18, -2.45]]}, {"site": "O8", "mean": -2.73, "tensor": [[-2.67, 1.24, -0.37], [1.22, -3.05, -0.29], [-0.27, -0.41, -2.46]]}], "infrared_active_frequencies_cm-1": [48, 53, 71, 80, 90, 93, 103, 109, 112, 120, 122, 134, 143, 171, 181, 186, 195, 198, 207, 208, 211, 226, 229, 234, 244, 246, 248, 256, 260, 264, 271, 279, 287, 297, 310, 323, 329, 346, 347, 370, 371, 387, 390, 414, 420, 428, 442, 443, 448, 456, 469, 486, 493, 559, 600, 606, 630, 633, 634, 640, 671, 671, 686, 689, 700, 739, 750, 879, 880], "permittivity_that_each_adds": [0.07, 7.14, 0.4, 0.39, 0.5, 0.07, 0.06, 4.62, 0.01, 0.03, 0.0, 0.0, 4.87, 0.25, 0.1, 0.49, 0.0, 0.06, 1.46, 0.67, 0.39, 0.1, 0.0, 0.9, 0.34, 0.12, 0.44, 0.48, 0.27, 0.01, 0.41, 0.02, 0.25, 0.04, 1.63, 0.53, 0.0, 0.01, 0.6, 0.01, 0.35, 0.55, 0.18, 0.17, 0.0, 0.01, 0.03, 0.05, 0.02, 0.01, 0.03, 0.05, 0.02, 0.43, 0.01, 0.3, 0.06, 0.03, 0.06, 0.14, 0.29, 0.0, 0.13, 0.0, 0.01, 0.01, 0.0, 0.0, 0.0], "other_optical_frequencies_cm-1": [], "highest_polar_longitudinal_frequency_cm-1": 883}, "ground_state": {"method": "r²SCAN", "program": "dft", "energy_above_hull_meV_per_atom": 0, "magnetic_order": "none"}, "notes_on_the_results": {"notes": ["The k-mesh may be coarse for the vibrations. It wasn't refined further, since a small error in their forces would change the static permittivity by under 4%.", "Of the 30.7 that the ions add to the mean permittivity, 7.14 comes from the vibration at 53 cm⁻¹ (kinetic energy 71% Sb, 16% O and 13% Ta), 4.87 from that at 143 cm⁻¹ (39% O, 36% Sb and 25% Ta) and 4.62 from that at 109 cm⁻¹ (58% Sb, 32% O and 10% Ta). The polar vibrations' mean frequency, weighted by what each adds and taken over inverse squares, is 93 cm⁻¹.", "The lowest optical vibration's kinetic energy is 62% Sb, 24% Ta and 14% O, and the highest one's 100% O.", "The remaining notes are on the crystal's structure and ground state.", "An estimate puts this formula's other structure higher. It rests on a stored DFT result in the DFT code's r²SCAN+D4, shifted by a fit to the scale of the DFT code's r²SCAN. Only the shift depends on a structure that a learned potential relaxed."], "on_the_method": {"known_error": "In our tests against measurements, in r²SCAN, electronic permittivities over 5, in transition metals' compounds, were typically 16% too high (12 crystals), and static ones from 20 to 40 were 16% off (20, mostly measured at room temperature)."}}, "run_times": {"this_property": ["r²SCAN DFPT Γ-point phonons, permittivity and Born charges with their ground state (24 atoms, 32 k-points, further k-points of its own for the field's response): 95 s on 16 vCPUs (Intel Xeon)."]}}